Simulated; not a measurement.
{"title": "CH₃F breaking the Si–N back bond of (*NH)₂(*O)SiF, on α-cristobalite SiO₂(101) with 4.9 single silanols per nm²", "sort": "cleavage of a back bond", "process": "chemical etching, by neutral molecules or atoms in a vacuum, with no ions, light or solvent", "equation": "(*NH)₂(*O)SiF + CH₃F(g) → (*NH)(*O)SiF₂ + *NH(CH₃)", "notation": "A star marks an atom that is bound to the rest of the solid, a dot a dangling bond, and (g) one molecule or atom in the gas.", "surface": "α-cristobalite SiO₂(101) with 4.9 single silanols per nm². NH took the place of two of the O atoms that bind the reacting atom to the solid. On the reacting Si atom, F took the place of OH.", "molecules": ["CH₃F, fluoromethane"], "series": [{"series": "A molecule breaks one of a surface atom's bonds (the proton's relay: none; the surface: α-cristobalite SiO₂(101) with 4.9 single silanols per nm²; the site: 1; the bond: to *NH (a back bond); the atom's end groups: F; the atom's bonds to the solid: 3; the atom's replaced neighbours: 2 NH)", "what_changes": "the etchant", "here": "CH₃F"}, {"series": "A molecule breaks one of a surface atom's bonds (the etchant: CH₃F; the proton's relay: none; the surface: α-cristobalite SiO₂(101) with 4.9 single silanols per nm²; the site: 1; the atom's end groups: F; the atom's bonds to the solid: 3; the atom's replaced neighbours: 2 NH; the kind of bond: one to the solid)", "what_changes": "the bond", "here": "to *NH (a back bond)"}, {"series": "A molecule breaks one of a surface atom's bonds (the etchant: CH₃F; the proton's relay: none; the surface: α-cristobalite SiO₂(101) with 4.9 single silanols per nm²; the site: 1; the atom's end groups: F; the atom's bonds to the solid: 3; the kind of bond: one to the solid)", "what_changes": "the atom's replaced neighbours, and where an atom has unlike bonds the one that breaks", "here": "2 NH, bond to *NH (a back bond)"}], "method": {"slab": "The slab was cut from the bulk crystal, with two sheets of tetrahedra. Its lowest layers are held at the bulk's places, and their cut bonds are capped with H. Its top was annealed with the learned potential PET-MAD-S 1.6, and r²SCAN+rVV10 then chose among several forms. For this record DFT relaxed all but the 40 held atoms of the slab's 113 (Si₃₂N₂H₁₇O₆₁F), in a periodic cell of 12.86 by 12.86 Å at 99° (1.63 nm²) that is 25 Å high.", "dft": "Plane-wave PAW DFT, with a cutoff of 570 eV (around which the plane waves fade out), the Γ point alone, Gaussian smearing of 0.01 eV and a dipole correction. Each gas is one molecule in a box, at the same cutoff. Structures were converged on r²SCAN+rVV10's own forces, to 0.03 eV/Å unless a doubt says otherwise, by our optimiser, in which a learned potential only chooses the next point. Each energy is then a single point with a search for lower electronic states, magnetic ones included. The values in HSE06-D3(BJ), rev-vdW-DF2, RPBE and ωB97M-V are such single points on r²SCAN+rVV10's structures, and not those methods' own minima or saddles. RPBE has no dispersion term, so can put a state that dispersion binds, as it does a large adsorbed molecule, far too high.", "search": "Paths were searched with the potential PET-MAD (PET-MAD-S 1.6, learned from r²SCAN without spin), with D3(BJ) added. From 2 choices of reacting atoms it relaxed 154 poses with the bonds half made, tried to climb from 8 of them to saddles, and drove the bonds from 42 other starts, and found 37 paths, repeats included. 3 of the lowest paths were then tried in DFT. The record gives one that runs downhill from the gas if there is one, and otherwise the lowest, preferring those without side reactions. Each saddle has a negative curvature in DFT, and was followed down on both sides. A lower path, or another reaction altogether, may exist. Any barrier between the gas and the path's start wasn't searched for in DFT. Beside those counts, a second search from 23 new starts, with another learned potential, offered DFT no further path. The lowest product was also sought by a second search, from new starts.", "clusters": "A value “on a cluster” is the slab's in ωB97M-V, plus the named method's less ωB97M-V's on CH10F2N2OSi2, which is cut from each structure around the reacting atoms, with H on its 5 cut bonds. A gas is its own cluster. Those runs are the DFT code's, all-electron and scalar-relativistic, with the functionals in x2c-TZVPPall with added diffuse functions, and with no counterpoise correction. CCSD(T) is on restricted Hartree–Fock orbitals, with a frozen core and frozen natural orbitals, in x2c-TZVPPall, and MP2 adds the step to x2c-QZVPPall with diffuse functions, without extrapolating. Whatever the cluster leaves out, such as most of a molecule's binding by dispersion, stays the hybrid's. As a test of the cut, the change from r²SCAN+rVV10 to ωB97M-V in the barrier differs by 0.12 eV between cluster and slab, or 4% of that value. The lowest product has a cluster of its own, around its reacting atoms and any other changed bonds, which is cut from the surface before the step too. No test of that cut is given.", "zero_point_terms": "They are harmonic, from the vibrations of 13 atoms at and around the reacting bonds, with all the others held.", "warnings": "The optimiser's points go through the program's interface for dynamics, which can warn of a trajectory's energy whenever the search jumps to an unrelated structure. A real change of electronic state at a given structure shows against its single point, and is then listed as a doubt."}, "known_errors": ["Where 17 saddles from the same search were set against experiments, mostly for small molecules on silicon and metals, r²SCAN+rVV10's energy from the gas was off by 0.38 eV on average (70% of their mean size), and too low in 16. Against seven measured activation energies of eliminations from silanes, halodisilanes and germanes in the gas, r²SCAN+rVV10 with zero-point terms was off by 0.18 eV on average (8%), and missed our mark on the changes between like reactions (0.28 eV off, or about 100% of their mean size). On those molecules ωB97M-V (7%) and CCSD(T) (5%) met our marks. The highest step of one atom's removal didn't predict the measured activation energies of eight whole etches of Si and SiO₂, and missed our mark. Three of those, all by halogens or their atoms, had a stage for which no path to a stable product was found, and the other five were off by 0.8 eV on average (about 80%).", "In a random 44 steps with a whole barrier, a harder search from another seed moved that by a mean 0.04 eV (3%), and lowered no highest saddle by over 0.05 eV, but in two it found only a barrier 0.3 or 0.5 eV (5 or 48%) higher. Of eight with a partial or stray path, it lowered one by 1.05 eV (75% of those barriers' mean). Of 11 with no barrier, it gave a saddle in one. ", "Energies are electronic ones, extrapolated to no smearing, with no zero-point, thermal or entropy terms and no spin–orbit coupling. They hold for this slab and coverage, and the slab's size wasn't varied for this case."], "doubts": ["Some of these results are doubtful; see the notes after them."], "reacting_bonds": {"mechanism_searched": "The reacting Si atom gains F, and the N atom from which it parts gains CH₃.", "site_and_mechanism": "directly", "bonds_to_form": ["Si81–F118", "N78–C114"], "bonds_to_break": ["F118–C114", "Si81–N78"]}, "outcome": "Two saddles were found on the path.", "values": [{"quantity": "barrier", "definition": "The energy of saddle 1 less that of the adsorbed complex. It's the path's largest rise from a minimum to a later saddle. The path itself starts 0.16 eV above the latter, and no barrier between those two was calculated.", "eV": {"r²SCAN+rVV10": 3.0, "CCSD(T) on a cluster": 3.27, "HSE06-D3(BJ)": 3.3, "rev-vdW-DF2": 2.91, "RPBE": 3.2, "ωB97M-V": 3.21}, "agreement": "The slab's 4 methods with dispersion span 0.39 eV, or 13% of r²SCAN+rVV10's value.", "zero_point_term_to_add_eV": {"r²SCAN+rVV10": -0.03}}, {"quantity": "saddle's energy from the gas", "definition": "The energy of saddle 1 less that of the reactants apart. It's negative where the saddle lies below the gas's level.", "eV": {"r²SCAN+rVV10": 2.51, "CCSD(T) on a cluster": 2.79, "HSE06-D3(BJ)": 2.83, "rev-vdW-DF2": 2.47, "RPBE": 3.09, "ωB97M-V": 2.73}, "agreement": "The slab's 4 methods with dispersion agree on the sign, and span 0.36 eV, or 14% of r²SCAN+rVV10's value. RPBE, without dispersion, has the same sign as r²SCAN+rVV10.", "zero_point_term_to_add_eV": {"r²SCAN+rVV10": 0.01}}, {"quantity": "reverse barrier", "definition": "The energy of saddle 1 less that of intermediate 2. It's the largest such rise on the way back from the path's end.", "eV": {"r²SCAN+rVV10": 2.71, "CCSD(T) on a cluster": 2.94, "HSE06-D3(BJ)": 2.87, "rev-vdW-DF2": 2.48, "RPBE": 2.26, "ωB97M-V": 2.88}, "agreement": "The slab's 4 methods with dispersion span 0.40 eV, or 15% of r²SCAN+rVV10's value.", "zero_point_term_to_add_eV": {"r²SCAN+rVV10": -0.14}}, {"quantity": "adsorption energy", "definition": "The energy of the adsorbed complex less that of the reactants apart. It's negative where the gas binds, before it reacts. Only places near the reacting sites were searched.", "eV": {"r²SCAN+rVV10": -0.48, "CCSD(T) on a cluster": -0.47, "HSE06-D3(BJ)": -0.47, "rev-vdW-DF2": -0.44, "RPBE": -0.11, "ωB97M-V": -0.48}, "agreement": "The slab's 4 methods with dispersion agree on the sign, and span 0.04 eV, or 8% of r²SCAN+rVV10's value. RPBE, without dispersion, has the same sign as r²SCAN+rVV10.", "zero_point_term_to_add_eV": {"r²SCAN+rVV10": 0.04}}, {"quantity": "reaction energy", "definition": "The energy of the path's end less that of the reactants apart. It's negative where the step releases energy. The product is the minimum in which this path ends, and may not be the lowest.", "eV": {"r²SCAN+rVV10": 0.08, "CCSD(T) on a cluster": 0.07, "HSE06-D3(BJ)": 0.2, "rev-vdW-DF2": 0.27, "RPBE": 0.98, "ωB97M-V": 0.1}, "agreement": "The slab's 4 methods with dispersion agree on the sign, and span 0.19 eV. RPBE, without dispersion, has the same sign as r²SCAN+rVV10.", "zero_point_term_to_add_eV": {"r²SCAN+rVV10": 0.12}}, {"quantity": "reaction energy to the lowest product found", "definition": "The same equation's energy, to the lowest product of a separate search over sites and conformers, which a learned potential proposed and DFT relaxed. No path to that product was calculated. This case's series take this value. Its route or site: directly. In it Si81 is bonded to F118, F113, O57 and N78; N85 is bonded to H111, C114 and Si61; C114 is bonded to H115, H116, H117 and N85; F118 is bonded to Si81.", "eV": {"r²SCAN+rVV10": -0.56, "CCSD(T) on a cluster": -0.54, "HSE06-D3(BJ)": -0.39, "rev-vdW-DF2": -0.33, "RPBE": 0.45, "ωB97M-V": -0.52}, "agreement": "The slab's 4 methods with dispersion agree on the sign, and span 0.23 eV, or 41% of r²SCAN+rVV10's value. RPBE, without dispersion, has the opposite sign to r²SCAN+rVV10."}], "rate_constants": {"about": "log₁₀ of rates in s⁻¹ over one saddle at one site, by harmonic transition-state theory. Each takes its method's energies, and r²SCAN+rVV10's quantum vibrations of the atoms that the zero-point terms cover, with those under 50 cm⁻¹ raised to that. The spread is that of the methods with dispersion. It isn't the whole error, since tunnelling, other paths, anharmonic motion and the other atoms' entropy are left out. None is given where a barrier is too low for the theory, or from a molecule that the method binds by under 3kT. They haven't been checked against measurements, and aren't rates of growth or etching.", "tables": [{"of": "From the gas over saddle 1. It's for a free site and an ideal gas at 1 Torr, and holds while adsorbed molecules mostly desorb again. None is given where they would mostly fill the site.", "rates": [{"celsius": 25, "log10_per_second": {"r²SCAN+rVV10": -41.5, "CCSD(T) on a cluster": -46.3, "HSE06-D3(BJ)": -46.9, "rev-vdW-DF2": -40.7, "RPBE": -51.3, "ωB97M-V": -45.2}, "spread_in_decades": 6.2}, {"celsius": 250, "log10_per_second": {"r²SCAN+rVV10": -23.1, "CCSD(T) on a cluster": -25.8, "HSE06-D3(BJ)": -26.1, "rev-vdW-DF2": -22.6, "RPBE": -28.7, "ωB97M-V": -25.2}, "spread_in_decades": 3.5}, {"celsius": 600, "log10_per_second": {"r²SCAN+rVV10": -13.0, "CCSD(T) on a cluster": -14.7, "HSE06-D3(BJ)": -14.9, "rev-vdW-DF2": -12.8, "RPBE": -16.4, "ωB97M-V": -14.3}, "spread_in_decades": 2.1}]}, {"of": "From the adsorbed complex over saddle 1. The molecule can desorb instead, so this doesn't rank gases by how readily they react.", "rates": [{"celsius": 25, "log10_per_second": {"r²SCAN+rVV10": -39.0, "CCSD(T) on a cluster": -43.6, "HSE06-D3(BJ)": -44.1, "rev-vdW-DF2": -37.5, "RPBE": null, "ωB97M-V": -42.6}, "spread_in_decades": 6.6}, {"celsius": 250, "log10_per_second": {"r²SCAN+rVV10": -17.6, "CCSD(T) on a cluster": -20.2, "HSE06-D3(BJ)": -20.4, "rev-vdW-DF2": -16.7, "RPBE": null, "ωB97M-V": -19.6}, "spread_in_decades": 3.7}, {"celsius": 600, "log10_per_second": {"r²SCAN+rVV10": -6.1, "CCSD(T) on a cluster": -7.7, "HSE06-D3(BJ)": -7.8, "rev-vdW-DF2": -5.6, "RPBE": null, "ωB97M-V": -7.3}, "spread_in_decades": 2.2}]}, {"of": "Backwards from intermediate 2 over saddle 1.", "rates": [{"celsius": 25, "log10_per_second": {"r²SCAN+rVV10": -30.5, "CCSD(T) on a cluster": -34.4, "HSE06-D3(BJ)": -33.2, "rev-vdW-DF2": -26.6, "RPBE": -22.9, "ωB97M-V": -33.3}, "spread_in_decades": 7.8}, {"celsius": 250, "log10_per_second": {"r²SCAN+rVV10": -11.4, "CCSD(T) on a cluster": -13.6, "HSE06-D3(BJ)": -12.9, "rev-vdW-DF2": -9.2, "RPBE": -7.1, "ωB97M-V": -13.0}, "spread_in_decades": 4.4}, {"celsius": 600, "log10_per_second": {"r²SCAN+rVV10": -1.1, "CCSD(T) on a cluster": -2.5, "HSE06-D3(BJ)": -2.1, "rev-vdW-DF2": 0.2, "RPBE": 1.5, "ωB97M-V": -2.1}, "spread_in_decades": 2.7}]}]}, "notes": ["Where two minima follow each other on the path, the saddle between them wasn't located. They can differ in conformation or in bonding."], "states": {"about": "All of these are r²SCAN+rVV10's, unless a key names another method. An atom's number is its place in the cell, and a bonded neighbour is any atom within about 1.3 times the sum of the covalent radii, which at a saddle can be a mere contact. Energies count from the surface before the step, with any arriving gas far away. An imaginary wavenumber is from DFT's curvature along a direction that the optimiser's model gave, so its size is a lower limit. Stiff vibrations are the harmonic ones above 1300 cm⁻¹, of the atoms around the reacting bonds alone. A slab's gap and edges are those of the whole thin slab at its k-points, surface states and underside included, so they aren't the material's own. Where a molecule has no bound empty level, its LUMO is a state of its box. The dipole is the whole cell's, and is positive where its positive end is on top.", "in_order": [{"state": "the surface before the step", "is": "a minimum", "lengths_Å": {"Si81–N78": 1.7}, "stiff_vibrations_per_cm": [3516, 3544], "bonded_neighbours_Å": {"N78": "H112 1.02, Si81 1.70, Si54 1.70", "Si81": "F113 1.59, O57 1.62, N78 1.70, N85 1.70"}, "bader_charges_e": {"N78": -2.01, "Si81": 3.31}, "gap_eV": {"r²SCAN+rVV10": 5.86, "HSE06-D3(BJ)": 6.77}, "band_edges_from_the_vacuum_eV": {"r²SCAN+rVV10": {"highest_filled": -7.32, "lowest_empty": -1.46}, "HSE06-D3(BJ)": {"highest_filled": -8.08, "lowest_empty": -1.31}}, "dipole_e_Å": 0.06, "angles_deg": {"Si81–N78–Si54": 131}}, {"state": "the arriving gas", "is": "a molecule of CH₃F", "lengths_Å": {"F118–C114": 1.39}, "stiff_vibrations_per_cm": [1481, 1491, 1491, 3025, 3110, 3112], "bonded_neighbours_Å": {"C114": "H116 1.09, H117 1.09, H115 1.09, F118 1.39", "F118": "C114 1.39"}, "bader_charges_e": {"C114": 0.62, "F118": -0.67}, "homo_lumo_gap_eV": {"r²SCAN+rVV10": 8.36, "HSE06-D3(BJ)": 9.09}}, {"state": "the adsorbed complex", "is": "a minimum off the path, the lowest that was found with the gas whole, which may lie at another site", "energy_eV": -0.48, "lengths_Å": {"F118–C114": 1.41, "F118–H102": 1.81, "F118–O98": 2.76}, "stiff_vibrations_per_cm": [1473, 1483, 1489, 3047, 3153, 3161, 3519, 3545], "bonded_neighbours_Å": {"O98": "H102 0.97, Si74 1.62", "H102": "O98 0.97", "C114": "H117 1.09, H115 1.09, H116 1.09, F118 1.41", "F118": "C114 1.41"}, "bader_charges_e": {"O98": -1.48, "H102": 0.65, "C114": 0.55, "F118": -0.68, "sum over the atoms from the gas": 0.01}, "gap_eV": {"r²SCAN+rVV10": 5.9, "HSE06-D3(BJ)": 6.85}, "dipole_e_Å": 0.03}, {"state": "the path's start", "is": "a minimum", "energy_eV": -0.32, "lengths_Å": {"Si81–F118": 3.92, "N78–C114": 3.9, "F118–C114": 1.41, "Si81–N78": 1.69}}, {"state": "saddle 1", "is": "a saddle", "energy_eV": 2.51, "lengths_Å": {"Si81–F118": 1.81, "N78–C114": 2.39, "F118–C114": 2.07, "Si81–N78": 1.78}, "angles_deg": {"C114–F118–Si81": 99, "N78–Si81–F118": 82, "F118–C114–N78": 63, "Si81–N78–C114": 89}, "imaginary_wavenumber_per_cm": 471, "stiff_vibrations_per_cm": [1403, 1443, 3146, 3317, 3372, 3476, 3533], "bonded_neighbours_Å": {"N78": "H112 1.02, Si54 1.73, Si81 1.78", "Si81": "F113 1.65, F118 1.81, O57 1.69, N85 1.72, N78 1.78", "C114": "H116 1.07, H115 1.08, H117 1.08", "F118": "Si81 1.81"}, "bader_charges_e": {"N78": -1.8, "Si81": 3.32, "C114": 0.14, "F118": -0.77, "sum over the atoms from the gas": -0.23}, "gap_eV": {"r²SCAN+rVV10": 2.44, "HSE06-D3(BJ)": 3.47}, "dipole_e_Å": 0.48}, {"state": "intermediate 1", "is": "a minimum", "energy_eV": -0.16, "lengths_Å": {"Si81–F118": 1.66, "N78–C114": 1.51, "F118–C114": 3.79, "Si81–N78": 1.98}}, {"state": "intermediate 2", "is": "a minimum", "energy_eV": -0.2, "lengths_Å": {"Si81–F118": 1.66, "N78–C114": 1.51, "F118–C114": 3.78, "Si81–N78": 1.98}, "bonded_neighbours_Å": {"N78": "H112 1.02, C114 1.51, Si54 1.80, Si81 1.98", "Si81": "O57 1.63, F118 1.66, F113 1.66, N85 1.75, N78 1.98", "C114": "H117 1.08, H116 1.08, H115 1.09, N78 1.51", "F118": "Si81 1.66"}, "bader_charges_e": {"N78": -1.6, "Si81": 3.32, "C114": 0.28, "F118": -0.88, "sum over the atoms from the gas": -0.46}, "gap_eV": {"r²SCAN+rVV10": 5.64, "HSE06-D3(BJ)": 6.56}, "dipole_e_Å": 0.04}, {"state": "saddle 2", "is": "a saddle", "energy_eV": 0.09, "lengths_Å": {"Si81–F118": 1.61, "N78–C114": 1.47, "F118–C114": 4.34, "Si81–N78": 2.82}, "angles_deg": {"C114–F118–Si81": 32, "N78–Si81–F118": 160, "F118–C114–N78": 81, "Si81–N78–C114": 87}, "imaginary_wavenumber_per_cm": 132, "bonded_neighbours_Å": {"N78": "H112 1.01, C114 1.47, Si54 1.71", "Si81": "F113 1.59, F118 1.61, O57 1.61, N85 1.69", "C114": "H117 1.08, H115 1.09, H116 1.09, N78 1.47", "F118": "Si81 1.61"}, "bader_charges_e": {"N78": -1.56, "Si81": 3.33, "C114": 0.37, "F118": -0.88, "sum over the atoms from the gas": -0.48}, "gap_eV": {"r²SCAN+rVV10": 5.1, "HSE06-D3(BJ)": 5.95}, "dipole_e_Å": 0.13}, {"state": "the path's end", "is": "a minimum", "energy_eV": 0.08, "lengths_Å": {"Si81–F118": 1.61, "N78–C114": 1.47, "F118–C114": 4.38, "Si81–N78": 2.87}, "bonded_neighbours_Å": {"N78": "H112 1.01, C114 1.47, Si54 1.71", "Si81": "F113 1.58, F118 1.61, O57 1.61, N85 1.69", "C114": "H117 1.08, H115 1.09, H116 1.09, N78 1.47", "F118": "Si81 1.61"}, "bader_charges_e": {"N78": -1.57, "Si81": 3.33, "C114": 0.37, "F118": -0.88, "sum over the atoms from the gas": -0.48}, "gap_eV": {"r²SCAN+rVV10": 5.0, "HSE06-D3(BJ)": 5.85}, "dipole_e_Å": 0.12}]}, "structures": {"about": "Positions in Å of the reacting groups and the atoms that hold them, with the vacuum along +z. The minima and saddles are r²SCAN+rVV10's. The slab is periodic in its plane, so two bonded atoms may be printed a cell apart.", "the path's start": "Si54 4.66 0.41 11.35; O57 7.29 -1.63 11.65; N78 5.91 0.52 12.49; Si81 7.24 -0.48 12.79; N85 8.65 0.45 12.98; H112 6.01 1.43 12.93; F113 7.09 -1.28 14.17; C114 5.22 0.03 16.29; H115 6.25 -0.11 16.61; H116 4.92 -0.75 15.60; H117 4.55 0.09 17.15; F118 5.15 1.26 15.61", "saddle 1": "Si54 4.71 0.36 11.42; O57 7.48 -1.37 11.64; N78 5.92 0.43 12.65; Si81 7.38 -0.49 13.08; N85 8.85 0.39 12.99; H112 6.09 1.39 12.95; F113 7.19 -1.87 13.96; C114 5.10 0.04 14.86; H115 5.30 -1.01 14.91; H116 4.26 0.37 14.29; H117 5.38 0.65 15.70; F118 7.14 0.32 14.67", "saddle 2": "Si54 4.86 0.48 11.43; O57 7.60 -1.89 12.00; N78 6.24 0.90 12.36; Si81 7.94 -1.11 13.36; N85 8.93 0.24 13.10; H112 6.90 1.44 11.80; F113 6.59 -1.12 14.19; C114 6.16 1.40 13.74; H115 7.06 1.16 14.29; H116 5.32 0.94 14.26; H117 6.05 2.48 13.80; F118 8.80 -1.97 14.40", "the path's end": "Si54 4.85 0.48 11.42; O57 7.63 -1.89 12.02; N78 6.21 0.90 12.37; Si81 7.98 -1.12 13.38; N85 8.92 0.26 13.11; H112 6.88 1.44 11.83; F113 6.65 -1.14 14.23; C114 6.12 1.36 13.76; H115 7.04 1.14 14.30; H116 5.31 0.85 14.27; H117 5.96 2.43 13.84; F118 8.88 -1.98 14.41"}, "notes_on_the_results": {"doubts": ["DFT also followed a path whose top lies 0.31 eV lower. It was passed over for a side reaction or for its product, so there may be an easier way."]}, "run_times": ["relaxations with the learned potential PET-MAD and D3(BJ) (113 atoms): 68 s on 8 vCPUs (AMD EPYC).", "r²SCAN+rVV10 relaxation, with the learned potential PET-MAD choosing the steps, 10 runs (113 to 118 atoms): 42 to 145 s each on 16 vCPUs (AMD EPYC, AMD EPYC 9755, Intel Xeon).", "r²SCAN+rVV10 single point, with a search for lower electronic states, 16 runs (113 to 118 atoms): 59 to 269 s each on 16 vCPUs (AMD EPYC, AMD EPYC 9755, Intel Xeon, Intel Xeon 6975P-C).", "search for the lowest product with the learned potential PET-MAD and D3(BJ) (118 atoms): 387 s on 16 vCPUs (Intel Xeon).", "search for the step's paths with the learned potential PET-MAD and D3(BJ) (118 atoms): 5,629 s on 16 vCPUs (Intel Xeon).", "starts for a second search with the learned potential PET-MAD and D3(BJ) (118 atoms): 310 s on 8 vCPUs (Intel Xeon).", "searches for saddles and their ends with a learned potential, and not DFT (118 atoms): 54 s on one shared H100.", "r²SCAN+rVV10 relaxation of a molecule in the DFT code, with the learned potential PET-MAD choosing the steps (5 atoms): 12 s on 8 vCPUs (AMD EPYC).", "r²SCAN+rVV10 single point of a molecule in the DFT code, with a search for lower electronic states (5 atoms): 22 s on 8 vCPUs (AMD EPYC).", "r²SCAN+rVV10 search for saddles and their ends in the DFT code, with the learned potential PET-MAD choosing the steps (118 atoms): 3,684 s on 16 vCPUs (AMD EPYC).", "first guesses at the step's saddles with the learned potential PET-MAD and D3(BJ) (118 atoms): 535 s on 16 vCPUs (AMD EPYC).", "relaxations with a learned potential, and not DFT (118 atoms): 75 s on one shared H100.", "checks of the proposed structures with the learned potential PET-MAD and D3(BJ) (118 atoms): 33 s on 8 vCPUs (AMD EPYC).", "rev-vdW-DF2 single point, with a search for lower electronic states, 3 runs (113 to 118 atoms): 71 to 151 s each on 16 vCPUs (Intel Xeon).", "RPBE single point, with a search for lower electronic states, 3 runs (113 to 118 atoms): 42 to 78 s each on 16 vCPUs (AMD EPYC, Intel Xeon, Intel Xeon Platinum 8488C).", "HSE06-D3(BJ) single point, with a search for lower electronic states, 3 runs (113 to 118 atoms): 188 to 1,456 s each on 16 vCPUs (AMD EPYC, AMD EPYC 9755, Intel Xeon).", "ωB97M-V single point, with a search for lower electronic states, 3 runs (113 to 118 atoms): 1,133 to 1,495 s each on 16 vCPUs (AMD EPYC 9755, Intel Xeon).", "rev-vdW-DF2 single point of a molecule in the DFT code, with a search for lower electronic states (5 atoms): 15 s on 8 vCPUs (AMD EPYC).", "RPBE single point of a molecule in the DFT code, with a search for lower electronic states (5 atoms): 9 s on 8 vCPUs (AMD EPYC).", "HSE06-D3(BJ) single point of a molecule in the DFT code, with a search for lower electronic states (5 atoms): 16 s on 8 vCPUs (AMD EPYC).", "ωB97M-V single point of a molecule in the DFT code, with a search for lower electronic states (5 atoms): 39 s on 8 vCPUs (AMD EPYC).", "rev-vdW-DF2 single points on 4 structures in the DFT code, with a search for lower electronic states (118 atoms): 239 s on 16 vCPUs (AMD EPYC).", "RPBE single points on 4 structures in the DFT code, with a search for lower electronic states (118 atoms): 98 s on 16 vCPUs (AMD EPYC).", "HSE06-D3(BJ) single points on 4 structures in the DFT code, with a search for lower electronic states (118 atoms): 1,769 s on 16 vCPUs (Intel Xeon).", "ωB97M-V single points on 4 structures in the DFT code, with a search for lower electronic states (118 atoms): 3,986 s on 16 vCPUs (Intel Xeon).", "r²SCAN+rVV10 force constants by finite differences in the DFT code, 6 runs (113 to 118 atoms): 757 to 1,581 s each on 16 vCPUs (AMD EPYC, AMD EPYC 9755, Intel Xeon).", "r²SCAN+rVV10 force constants by finite differences in the DFT code (5 atoms): 70 s on 8 vCPUs (AMD EPYC).", "single points of a molecule or a capped cluster in HSE06-D3(BJ), ωB97M-V, r²SCAN+rVV10, in a triple-zeta basis, in the DFT code, 9 runs (5 to 18 atoms): 3 to 38 s each on 8 vCPUs (AMD EPYC, AMD EPYC 9755, Intel Xeon).", "CCSD(T) of a molecule or a capped cluster in a triple-zeta basis, with MP2 in a quadruple-zeta one, in the DFT code, 8 runs (13 to 18 atoms): 19 to 105 s each on 16 vCPUs (AMD EPYC, AMD EPYC 9755, AMD EPYC 9R45, Intel Xeon).", "CCSD(T) of a molecule or a capped cluster in a triple-zeta basis, with MP2 in a quadruple-zeta one, in the DFT code (5 atoms): 6 s on 8 vCPUs (AMD EPYC)."]}